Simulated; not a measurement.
{"formula": "BaPr2ZnO5", "space_group": "I4/mcm", "property": "infrared spectrum", "method": {"name": "r²SCAN, from the harmonic vibrations at Γ and the Born charges", "program": "our DFT code", "known_error": "In our tests of r²SCAN on 200 measured infrared and Raman lines of 41 crystals, half of the frequencies were within 1.6% and nine in ten within 7%, soft ones worst, but no intensity was compared with a measurement; none of those tests used our PAW files with 4f in the core."}, "notes": ["By symmetry, the optical modes are 3A1g + 2B1g + 4B2g + 6Eg, seen in Raman spectra alone; 5A2u + 8Eu, seen in infrared spectra alone; and 2A1u + 3A2g + 3B1u + B2u, seen in neither.", "Only a few kinds of bond are examined in naming a mode's motion, so it may also stretch others.", "The lines are at their harmonic, transverse frequencies. Stability away from Γ wasn't calculated. Intensities are areas, averaged over directions and for a mole of the formula as it's written. A relative one has the largest as 100, and is null where symmetry forbids the line. Brackets give the direction of the field that is absorbed. Only the main shares of the kinetic energy are given.", "The remaining notes are on the crystal's structure and ground state.", "Pr is calculated as trivalent, with its 4f electrons held in the core, so their moment and levels are left out. Its PAW file is pslibrary's, regenerated with an added f projector that was set by agreement with VASP.", "Pr's filled 4f level can really lie above the anions' bands, and narrow the gap greatly.", "The gap in r²SCAN is usually too narrow, unless a real 4f level lies inside it."], "structure": {"cell": {"a": 6.831, "c": 11.589}, "sites": [["Ba", "4a", 0, 0, 0.25], ["Pr", "8h", 0.1724, 0.6724, 0], ["Zn", "4b", 0, 0.5, 0.25], ["O", "4c", 0, 0, 0], ["O", "16l", 0.144, 0.644, 0.3677]], "relaxed_in": "r²SCAN", "starting_structure": "a calculated one from the Open Quantum Materials Database"}, "values": {"infrared_active_lines": 13, "strongest_line_cm-1": 180, "its_intensity_km_per_mol": 1624, "total_intensity_km_per_mol": 7060, "highest_polar_longitudinal_frequency_cm-1": 650, "lines": [{"frequency_cm-1": 71, "symmetry": "Eg", "relative_intensity": null, "raman_active": true, "kinetic_energy": "Ba 78%, Pr 21%"}, {"frequency_cm-1": 80, "symmetry": "A2g", "relative_intensity": null, "raman_active": false, "kinetic_energy": "Ba 90%"}, {"frequency_cm-1": 89, "symmetry": "B1g", "relative_intensity": null, "raman_active": true, "kinetic_energy": "Pr 100%"}, {"frequency_cm-1": 97, "symmetry": "Eu (⊥ c)", "relative_intensity": 4, "raman_active": false, "kinetic_energy": "Ba 70%, Pr 26%"}, {"frequency_cm-1": 100, "symmetry": "Eg", "relative_intensity": null, "raman_active": true, "kinetic_energy": "Pr 51%, Zn 36%"}, {"frequency_cm-1": 106, "symmetry": "A2u (∥ c)", "relative_intensity": 16, "raman_active": false, "kinetic_energy": "Ba 71%"}, {"frequency_cm-1": 120, "symmetry": "B1u", "relative_intensity": null, "raman_active": false, "kinetic_energy": "Pr 100%"}, {"frequency_cm-1": 148, "symmetry": "Eu (⊥ c)", "relative_intensity": 18, "raman_active": false, "kinetic_energy": "Pr 52%, Zn 40%"}, {"frequency_cm-1": 150, "symmetry": "A2g", "relative_intensity": null, "raman_active": false, "kinetic_energy": "Pr 53%, O 44%"}, {"frequency_cm-1": 158, "symmetry": "A1g", "relative_intensity": null, "raman_active": true, "kinetic_energy": "Pr 99%"}, {"frequency_cm-1": 164, "symmetry": "A1u", "relative_intensity": null, "raman_active": false, "kinetic_energy": "O 100%"}, {"frequency_cm-1": 165, "symmetry": "Eg", "relative_intensity": null, "raman_active": true, "kinetic_energy": "O 42%, Zn 36%, Pr 18%"}, {"frequency_cm-1": 171, "symmetry": "B2u", "relative_intensity": null, "raman_active": false, "kinetic_energy": "O 100%", "motion": "turns ZnO₄ groups"}, {"frequency_cm-1": 180, "symmetry": "Eu (⊥ c)", "relative_intensity": 100, "raman_active": false, "kinetic_energy": "Pr 50%, O 44%", "motion": "stretches Pr–O"}, {"frequency_cm-1": 182, "symmetry": "B2g", "relative_intensity": null, "raman_active": true, "kinetic_energy": "Zn 47%, Pr 46%"}, {"frequency_cm-1": 203, "symmetry": "Eu (⊥ c)", "relative_intensity": 41, "raman_active": false, "kinetic_energy": "O 53%, Zn 31%"}, {"frequency_cm-1": 205, "symmetry": "A2u (∥ c)", "relative_intensity": 34, "raman_active": false, "kinetic_energy": "O 70%, Pr 21%", "motion": "stretches Pr–O"}, {"frequency_cm-1": 211, "symmetry": "Eg", "relative_intensity": null, "raman_active": true, "kinetic_energy": "O 81%", "motion": "turns ZnO₄ groups"}, {"frequency_cm-1": 221, "symmetry": "Eu (⊥ c)", "relative_intensity": 54, "raman_active": false, "kinetic_energy": "O 85%", "motion": "turns ZnO₄ groups"}, {"frequency_cm-1": 239, "symmetry": "B1g", "relative_intensity": null, "raman_active": true, "kinetic_energy": "O 100%", "motion": "bends ZnO₄ groups"}, {"frequency_cm-1": 258, "symmetry": "A2u (∥ c)", "relative_intensity": 51, "raman_active": false, "kinetic_energy": "O 72%, Zn 26%"}, {"frequency_cm-1": 258, "symmetry": "A2g", "relative_intensity": null, "raman_active": false, "kinetic_energy": "O 54%, Pr 38%"}, {"frequency_cm-1": 258, "symmetry": "B2g", "relative_intensity": null, "raman_active": true, "kinetic_energy": "Pr 48%, Zn 32%, O 20%"}, {"frequency_cm-1": 263, "symmetry": "B1u", "relative_intensity": null, "raman_active": false, "kinetic_energy": "O 100%", "motion": "bends ZnO₄ groups"}, {"frequency_cm-1": 280, "symmetry": "Eg", "relative_intensity": null, "raman_active": true, "kinetic_energy": "O 78%", "motion": "bends ZnO₄ groups"}, {"frequency_cm-1": 288, "symmetry": "A2u (∥ c)", "relative_intensity": 0, "raman_active": false, "kinetic_energy": "O 39%, Zn 38%, Pr 20%"}, {"frequency_cm-1": 322, "symmetry": "Eu (⊥ c)", "relative_intensity": 27, "raman_active": false, "kinetic_energy": "O 97%", "motion": "stretches Pr–O"}, {"frequency_cm-1": 356, "symmetry": "B2g", "relative_intensity": null, "raman_active": true, "kinetic_energy": "O 79%, Zn 16%", "motion": "bends ZnO₄ groups"}, {"frequency_cm-1": 365, "symmetry": "A1g", "relative_intensity": null, "raman_active": true, "kinetic_energy": "O 100%", "motion": "bends ZnO₄ groups"}, {"frequency_cm-1": 387, "symmetry": "A1u", "relative_intensity": null, "raman_active": false, "kinetic_energy": "O 100%"}, {"frequency_cm-1": 400, "symmetry": "Eu (⊥ c)", "relative_intensity": 2, "raman_active": false, "kinetic_energy": "O 99%", "motion": "stretches Pr–O"}, {"frequency_cm-1": 496, "symmetry": "Eg", "relative_intensity": null, "raman_active": true, "kinetic_energy": "O 95%", "motion": "stretches Zn–O antisymmetrically"}, {"frequency_cm-1": 570, "symmetry": "A2u (∥ c)", "relative_intensity": 45, "raman_active": false, "kinetic_energy": "O 92%", "motion": "stretches Zn–O antisymmetrically"}, {"frequency_cm-1": 571, "symmetry": "Eu (⊥ c)", "relative_intensity": 42, "raman_active": false, "kinetic_energy": "O 97%", "motion": "stretches Zn–O antisymmetrically"}, {"frequency_cm-1": 608, "symmetry": "B2g", "relative_intensity": null, "raman_active": true, "kinetic_energy": "O 94%", "motion": "stretches Zn–O antisymmetrically"}, {"frequency_cm-1": 623, "symmetry": "B1u", "relative_intensity": null, "raman_active": false, "kinetic_energy": "O 100%", "motion": "stretches Zn–O symmetrically"}, {"frequency_cm-1": 643, "symmetry": "A1g", "relative_intensity": null, "raman_active": true, "kinetic_energy": "O 100%", "motion": "stretches Zn–O symmetrically"}]}, "ground_state": {"method": "r²SCAN", "program": "our DFT code", "energy_above_hull_meV_per_atom": 0, "magnetic_order_without_4f_moments": "none"}, "notes_on_the_results": {"notes": ["The Born charges, as means over directions and each element's atoms, are 2.71 for Ba, 4.00 for Pr, 2.00 for Zn and −2.54 for O. A line's dipole needn't follow from the mean Born charges, since their principal values run from 1.69 to 2.61 for Zn and from −3.04 to −2.01 for O."]}, "run_times": {"this_property": ["Our DFT code, r²SCAN DFPT Γ-point phonons, permittivity and Born charges with their ground state (18 atoms, 32 k-points, 64-point k-mesh for the field's response in a reduced basis): 4.2 min on 16 vCPUs (AMD EPYC)."]}}